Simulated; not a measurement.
{"formula": "HgCdS2", "space_group": "Pmn2_1", "property": "point defect", "of": {"defect": "interstitial H"}, "method": {"name": "DD-RSH-CAM supercell at one k-point, with the atoms held where r²SCAN+rVV10 left them after a search in PBEsol, and corrected for its size", "program": "VASP 6.6.1, with our DFT code for the band gap and the permittivities, and pydefect 0.10.1 for the correction", "known_error": "Hydrogen's levels were 0.13 eV from measured ones on average in eight semiconductors."}, "notes": ["Charges from +1 to −1 were calculated, in a supercell of 48 atoms whose images lie 9.9 Å apart. There, at one mean-value k-point, away from Γ, VASP relaxed twelve defect structures with PBEsol, and then, with r²SCAN+rVV10, the best at each charge that the defect held. A relaxation stops, often at its first step in the second functional, once it is predicted to gain under 4 meV more in the first or 8 meV in the second, and that gain is counted. One that runs out of steps may have up to 50 meV left. The size correction (after Kumagai and Oba) uses a static permittivity of 12.4 to 14.1 by axis.", "Only its likeliest places were calculated, so a lower one may have been missed. Only the nearest neighbours are listed, so longer bonds may be left out.", "A shallow level's depth isn't the hybrid's own, since the model takes its mass and permittivity from the study in r²SCAN.", "The remaining notes are on the crystal's structure and ground state.", "Without spin–orbit coupling, a narrow gap in r²SCAN+rVV10 of a compound of Sb, Te, Hg or Tl can be too wide as well as too narrow."], "caution": "Some of these results are doubtful; see the notes after them.", "values": {"host_band_gap_eV": 1.6, "stable_charges": [1, 0], "transition_levels": [{"charges": "+1/0", "above_valence_band_eV": 1.6, "below_conduction_band_eV": 0.0, "kind": "shallow donor"}]}, "structure": {"cell": {"a": 4.162, "b": 7.18, "c": 6.78}, "sites": [["Hg", "2a", 0, 0.0849, 0], ["Cd", "2a", 0, 0.4174, 0.4981], ["S", "2a", 0, 0.0846, 0.6222], ["S", "2a", 0, 0.4207, 0.1242]], "relaxed_in": "r²SCAN+rVV10", "starting_structure": "a calculated one from the Alexandria database"}, "ground_state": {"method": "r²SCAN+rVV10", "program": "our DFT code", "energy_above_hull_meV_per_atom": 25, "magnetic_order": "none"}, "notes_on_the_results": {"notes": ["VASP then ran DD-RSH-CAM on two of the defect's structures and on the perfect cell, with the atoms held. Those are the states that were stable in r²SCAN or might become so, and the hybrid hasn't tested any other charge. The valence-band top is the perfect cell's highest level, moved by r²SCAN's step from its k-point to the true top, and the gap of 1.6 eV is DD-RSH-CAM's by our DFT code. These values leave out spin–orbit coupling, which narrows the ground state's gap by 0.02 eV. DD-RSH-CAM's share of exact exchange falls from 100% at short range to 14% at long range, which is the inverse of the crystal's electronic permittivity, and is half way between at 0.4 Å.", "As the Fermi level rises through the gap, the defect's charge goes from +1 to 0. (+1/0) is shallow: no deeper state of its electron was found, and a hydrogen-like model with a calculated band mass of 0.11 free-electron masses binds it by under 0.01 eV. No negative state was found to be stable in the gap.", "Counting from the valence-band top, the study from r²SCAN+rVV10's energies, in HSE06's gap of 1.2 eV, has (+1/0) shallow, under 0.01 eV from the conduction-band bottom by a hydrogen-like model.", "At a charge of +1, it has 1 S at 1.35 Å.", "In DD-RSH-CAM some of the charge is in a band at a charge of 0, so that state is left out.", "These further numbers aren't settled. A state at a charge of 0 isn't counted, since some of the charge is in a band. If it is counted, then by DD-RSH-CAM's own states, at +1 and 0, (+1/0) lies 0.74 eV inside the conduction band. The energy of so spread an electron depends on the cell. At its one k-point, the perfect crystal's lowest empty level lies 1.11 eV above the conduction-band bottom, and the electron gains up to 0.24 eV by exchange with itself."]}, "run_times": {"this_property": ["Our DFT code, r²SCAN DFPT permittivity and Born charges with their ground state (8 atoms, 180 k-points, further k-points of its own for the field's response): 51 s on 16 vCPUs (AMD EPYC).", "Our DFT code, RPA@r²SCAN dielectric matrix at one q-point with its ground state (8 atoms, 2 k-points, 845 empty bands, 150 eV screening cutoff): 12 s on 16 vCPUs (AMD EPYC).", "Our DFT code, DD-RSH-CAM single point (8 atoms, 108 k-points): 2.1 min on 16 vCPUs (AMD EPYC).", "Our DFT code, r²SCAN single point, 2 runs (8 atoms): 9 s (54 k-points) and 19 s (180 k-points) on 4 vCPUs (AMD EPYC).", "Our DFT code, r²SCAN single point with band energies (8 atoms, 128 k-points, bands at 142 k-points): 17 s on 16 vCPUs (AMD EPYC).", "Our DFT code, r²SCAN single point with band energies, 2 runs (8 atoms, bands at 4 k-points): 15 s (108 k-points) and 17 s (128 k-points) on 4 vCPUs (AMD EPYC).", "Our DFT code, HSE06 single point (8 atoms, 108 k-points): 58 s on 16 vCPUs (AMD EPYC).", "Our DFT code, r²SCAN DFPT Γ-point phonons, permittivity and Born charges with their ground state (8 atoms, 180 k-points, further k-points of its own for the field's response): 65 s on 16 vCPUs (AMD EPYC).", "pydefect, finite-size charge corrections, 13 runs: 2 to 3 s each on 4 vCPUs (AMD EPYC), summing to 28 s.", "Its runs, timed or not, include those on the perfect crystal, and the semilocal search for the defect's structures."]}}